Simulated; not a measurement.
{"series": "one dangling bond's passivants (at H111, a dangling bond on Si, backed by three Si) in a stack of HfO₂ on Si(001), by the passivant", "what_changes": "the passivant", "about": "These values are gathered from the members' own records, and the series may have further members that aren't given here. A pair of members is compared in the methods that have both. The methods disagree on it if two put it in opposite orders, each by more than any stated margin, and it's otherwise too close to tell if one is within that margin. Signs are counted likewise. A percentage is null where the mean size is within the margin. Agreement between methods doesn't show that they're right.", "quantities": [{"quantity": "the energy that passivation takes up, in eV, with atoms exchanged with their elements and the Fermi level at mid-gap in Si", "methods_and_checks": ["Plane-wave PAW DFT, with waves that fade out about a cutoff of 510 eV and end at 561, the one k-point (¼, ¼, ¼) and 0.01 eV of Gaussian smearing. The meta-GGA r²SCAN and the screened hybrid HSE06 each relaxed all the atoms, at a fixed lattice. The learned potential PET-MAD proposed the forms. Each defect is in its lowest held charge, and a group such as OH is whole unless a note says otherwise. A layer's band edges are calculated apart, in the same functional on a k-mesh, and lined up by the potential at its inner atoms. They are the bulk material's, and lack a thin layer's confinement, though a monolayer's are those of the lone sheet. A crystal's have r²SCAN's shift from spin–orbit coupling, which nothing else has, and a glass's lie in the tails of its bands. Against 10 measured activation energies of H₂'s reaction with dangling bonds and of the H's loss, with zero-point terms, HSE06 was 0.35 eV off on average (16% of their size). That missed our marks, but beat predicting no change between like cases. The others' mean misses were: HISS 0.36 eV (17%), r²SCAN 0.39 eV (18%). At the Si and Ge of a channel, its barriers counted from H₂ in the gas were on average 0.33 eV too low (21%), and its energies to free an H atom 0.48 eV too high (18%). Some of the measured barriers count from H₂ dissolved in the oxide, which could move that first error by 0.1 eV (6%) either way. Those are all in Si, SiGe, SiC or SiO₂, and no other material's, passivant's or step's energy was checked. r²SCAN's anharmonic X–H stretches were on average 2.6% from 12 measured ones, some of them on free surfaces. That failed our check, as it did no better between like cases than predicting no change. Against 10 measured levels of dangling bonds at Si and SiC under SiO₂, HSE06 was 0.58 eV off on average (28% of the gap). That failed our check, as it did no better between like cases than predicting no change. On Si its +1/0 levels were on average 0.31 eV too low (28%), and its 0/−1 levels 0.13 eV too high (12%). On SiC those of a C adatom over a second-layer C, which may not be the measured centre, were 2.01 eV too high (62%). Against 46 measured levels of main-group defects in bulk crystals, placed in the middle of such stacks' channels, HSE06 gave a value for 43, and was 0.13 eV off on average (7% of the gap). That missed our marks, but beat predicting no change between like cases. Against 24 measured levels of transition metals placed likewise, HSE06 was 0.18 eV off on average (13% of the gap). That passed our check. Against 9 measured levels in insulators, which are less surely assigned, HSE06 gave a value for 7, and was 0.54 eV off on average (8% of the insulator's calculated gap), mostly too low. That missed our marks, but beat predicting no change between like cases. Against 36 measured valence offsets at insulators, HSE06 was 0.73 eV off on average (36% of their size), mostly too low. That missed our marks, but beat predicting no change between like cases. HSE06's isotropic hyperfine couplings were a median of 22% from 9 measured ones. That missed our marks, but beat predicting no change between like cases. For HfO₂ on Si(001), the HSE06 barrier for holes from Si into amorphous HfO₂, as a mean over its interfaces, is 0.20 eV (8%) under the median of 6 laboratories' measurements, which span 0.6 eV. For HfO₂ on Si(001), the HSE06 barrier for electrons from the valence edge of Si into amorphous HfO₂, as a mean over its interfaces, is 0.07 eV (2%) under one laboratory's measurement. "], "members": [{"member": "As in place of the Si", "note": "Bare: In r²SCAN charge +1 lies 0.39 eV lower, by its relaxation alone, once the defect has moved to a site nearby, which isn't counted here.", "HSE06": -1.4, "HISS": -1.47, "r²SCAN": -1.36}, {"member": "B in place of the Si", "note": "Bare: In r²SCAN charge +1 lies 0.39 eV lower, by its relaxation alone, once the defect has moved to a site nearby, which isn't counted here.", "HSE06": 0.64, "HISS": 0.73, "r²SCAN": 0.63}, {"member": "Br", "note": "The stack was built round an H atom at this site, so a larger passivant may have less room than one that was there as the insulator grew. Bare: In r²SCAN charge +1 lies 0.39 eV lower, by its relaxation alone, once the defect has moved to a site nearby, which isn't counted here.", "HSE06": -1.04, "HISS": -1.17, "r²SCAN": -1.2}, {"member": "CH₃", "note": "The stack was built round an H atom at this site, so a larger passivant may have less room than one that was there as the insulator grew. Bare: In r²SCAN charge +1 lies 0.39 eV lower, by its relaxation alone, once the defect has moved to a site nearby, which isn't counted here.", "HSE06": -0.93, "HISS": -1.09, "r²SCAN": -0.94}, {"member": "Cl", "note": "The stack was built round an H atom at this site, so a larger passivant may have less room than one that was there as the insulator grew. Bare: In r²SCAN charge +1 lies 0.39 eV lower, by its relaxation alone, once the defect has moved to a site nearby, which isn't counted here.", "HSE06": -1.73, "HISS": -1.87, "r²SCAN": -1.88}, {"member": "F", "note": "The stack was built round an H atom at this site, so a larger passivant may have less room than one that was there as the insulator grew. Bare: In r²SCAN charge +1 lies 0.39 eV lower, by its relaxation alone, once the defect has moved to a site nearby, which isn't counted here.", "HSE06": -4.55, "HISS": -4.79, "r²SCAN": -4.61}, {"member": "H", "note": "Bare: In r²SCAN charge +1 lies 0.39 eV lower, by its relaxation alone, once the defect has moved to a site nearby, which isn't counted here.", "HSE06": -1.02, "HISS": -1.1, "r²SCAN": -0.96}, {"member": "N in place of the Si", "note": "Bare: In r²SCAN charge +1 lies 0.39 eV lower, by its relaxation alone, once the defect has moved to a site nearby, which isn't counted here.", "HSE06": -0.68, "HISS": -0.6, "r²SCAN": -0.79}, {"member": "NH₂", "note": "The stack was built round an H atom at this site, so a larger passivant may have less room than one that was there as the insulator grew. In HSE06 the passivant isn't only a cap, as it also bonds to other atoms: in charge 0, Hf224. Such a charge's energies aren't those of one bond. Bare: In r²SCAN charge +1 lies 0.39 eV lower, by its relaxation alone, once the defect has moved to a site nearby, which isn't counted here.", "HSE06": -1.7, "HISS": -1.91, "r²SCAN": -1.75}, {"member": "O", "note": "At mid-gap HSE06 has the charge 0 when bare, and −1 with the passivant. The stack was built round an H atom at this site, so a larger passivant may have less room than one that was there as the insulator grew. In HSE06 the passivant isn't only a cap, as it also bonds to other atoms: in charge −1, Hf224. Such a charge's energies aren't those of one bond. Bare: In r²SCAN charge +1 lies 0.39 eV lower, by its relaxation alone, once the defect has moved to a site nearby, which isn't counted here.", "HSE06": -3.28, "HISS": -3.43, "r²SCAN": -3.54}, {"member": "OH", "note": "The stack was built round an H atom at this site, so a larger passivant may have less room than one that was there as the insulator grew. Bare: In r²SCAN charge +1 lies 0.39 eV lower, by its relaxation alone, once the defect has moved to a site nearby, which isn't counted here.", "HSE06": -3.88, "HISS": -4.14, "r²SCAN": -3.9}, {"member": "P in place of the Si", "note": "Bare: In r²SCAN charge +1 lies 0.39 eV lower, by its relaxation alone, once the defect has moved to a site nearby, which isn't counted here.", "HSE06": -1.38, "HISS": -1.4, "r²SCAN": -1.34}, {"member": "S", "note": "The stack was built round an H atom at this site, so a larger passivant may have less room than one that was there as the insulator grew. In HSE06 the passivant isn't only a cap, as it also bonds to other atoms: in charge +1 and 0, Si99; in charge −1, Hf146 and Hf182. Such a charge's energies aren't those of one bond. Bare: In r²SCAN charge +1 lies 0.39 eV lower, by its relaxation alone, once the defect has moved to a site nearby, which isn't counted here. With the passivant: In HSE06's charge 0 every held start rebonded, so that the defect left the site at which it was made, or spread into the glass. A level to a charge that stayed includes that rearrangement, which needn't be undone when the carrier returns. With the passivant: In r²SCAN charge +1 lies 0.55 eV lower, by its relaxation alone, once the defect has moved to a site nearby, which isn't counted here. With the passivant: In r²SCAN charge −1 lies 0.63 eV lower, by its relaxation alone, once the defect has moved to a site nearby, which isn't counted here. With the passivant: In HSE06 these atoms have left their sites in the clean stack, by up to 1.8 Å: in charge +1, O110. The energies and levels of such a charge include that rearrangement.", "HSE06": -1.05, "HISS": -1.25, "r²SCAN": -1.21}, {"member": "SH", "note": "The stack was built round an H atom at this site, so a larger passivant may have less room than one that was there as the insulator grew. Bare: In r²SCAN charge +1 lies 0.39 eV lower, by its relaxation alone, once the defect has moved to a site nearby, which isn't counted here.", "HSE06": -0.78, "HISS": -0.95, "r²SCAN": -0.82}, {"member": "Sb in place of the Si", "note": "Bare: In r²SCAN charge +1 lies 0.39 eV lower, by its relaxation alone, once the defect has moved to a site nearby, which isn't counted here.", "HSE06": -0.99, "HISS": -1.08, "r²SCAN": -0.97}], "agreement": {"margin": 0.05, "all methods": {"on_each_member's_sign": {"agree": 15, "disagree": 0}, "on_each_pair's_order": {"agree": 95, "disagree": 0, "too_close_to_tell": 10}}, "HISS against HSE06": {"on_each_member's_sign": {"agree": 15, "disagree": 0}, "on_each_pair's_order": {"agree": 96, "disagree": 0, "too_close_to_tell": 9}, "mean_difference": -0.117, "mean_absolute_difference_as_percent_of_the_mean_size": 8.3, "mean_absolute_difference_in_changes_between_members_as_percent_of_their_mean_size": 8.4}, "r²SCAN against HSE06": {"on_each_member's_sign": {"agree": 15, "disagree": 0}, "on_each_pair's_order": {"agree": 95, "disagree": 0, "too_close_to_tell": 10}, "mean_difference": -0.058, "mean_absolute_difference_as_percent_of_the_mean_size": 4.8, "mean_absolute_difference_in_changes_between_members_as_percent_of_their_mean_size": 7.5}}}, {"quantity": "the level 0/−1 with the passivant, in eV over the valence edge of Si", "methods_and_checks": ["Plane-wave PAW DFT, with waves that fade out about a cutoff of 510 eV and end at 561, the one k-point (¼, ¼, ¼) and 0.01 eV of Gaussian smearing. The meta-GGA r²SCAN and the screened hybrid HSE06 each relaxed all the atoms, at a fixed lattice. The learned potential PET-MAD proposed the forms. Each defect is in its lowest held charge, and a group such as OH is whole unless a note says otherwise. A layer's band edges are calculated apart, in the same functional on a k-mesh, and lined up by the potential at its inner atoms. They are the bulk material's, and lack a thin layer's confinement, though a monolayer's are those of the lone sheet. A crystal's have r²SCAN's shift from spin–orbit coupling, which nothing else has, and a glass's lie in the tails of its bands. Against 10 measured activation energies of H₂'s reaction with dangling bonds and of the H's loss, with zero-point terms, HSE06 was 0.35 eV off on average (16% of their size). That missed our marks, but beat predicting no change between like cases. The others' mean misses were: HISS 0.36 eV (17%), r²SCAN 0.39 eV (18%). At the Si and Ge of a channel, its barriers counted from H₂ in the gas were on average 0.33 eV too low (21%), and its energies to free an H atom 0.48 eV too high (18%). Some of the measured barriers count from H₂ dissolved in the oxide, which could move that first error by 0.1 eV (6%) either way. Those are all in Si, SiGe, SiC or SiO₂, and no other material's, passivant's or step's energy was checked. r²SCAN's anharmonic X–H stretches were on average 2.6% from 12 measured ones, some of them on free surfaces. That failed our check, as it did no better between like cases than predicting no change. Against 10 measured levels of dangling bonds at Si and SiC under SiO₂, HSE06 was 0.58 eV off on average (28% of the gap). That failed our check, as it did no better between like cases than predicting no change. On Si its +1/0 levels were on average 0.31 eV too low (28%), and its 0/−1 levels 0.13 eV too high (12%). On SiC those of a C adatom over a second-layer C, which may not be the measured centre, were 2.01 eV too high (62%). Against 46 measured levels of main-group defects in bulk crystals, placed in the middle of such stacks' channels, HSE06 gave a value for 43, and was 0.13 eV off on average (7% of the gap). That missed our marks, but beat predicting no change between like cases. Against 24 measured levels of transition metals placed likewise, HSE06 was 0.18 eV off on average (13% of the gap). That passed our check. Against 9 measured levels in insulators, which are less surely assigned, HSE06 gave a value for 7, and was 0.54 eV off on average (8% of the insulator's calculated gap), mostly too low. That missed our marks, but beat predicting no change between like cases. Against 36 measured valence offsets at insulators, HSE06 was 0.73 eV off on average (36% of their size), mostly too low. That missed our marks, but beat predicting no change between like cases. HSE06's isotropic hyperfine couplings were a median of 22% from 9 measured ones. That missed our marks, but beat predicting no change between like cases. For HfO₂ on Si(001), the HSE06 barrier for holes from Si into amorphous HfO₂, as a mean over its interfaces, is 0.20 eV (8%) under the median of 6 laboratories' measurements, which span 0.6 eV. For HfO₂ on Si(001), the HSE06 barrier for electrons from the valence edge of Si into amorphous HfO₂, as a mean over its interfaces, is 0.07 eV (2%) under one laboratory's measurement. "], "members": [{"member": "B in place of the Si", "note": "Bare: In r²SCAN charge +1 lies 0.39 eV lower, by its relaxation alone, once the defect has moved to a site nearby, which isn't counted here.", "HSE06": 0.85, "HISS": 1.12, "TASK": 0.73, "r²SCAN": 0.56}, {"member": "N in place of the Si", "note": "Bare: In r²SCAN charge +1 lies 0.39 eV lower, by its relaxation alone, once the defect has moved to a site nearby, which isn't counted here.", "HSE06": 1.38}, {"member": "S", "note": "The stack was built round an H atom at this site, so a larger passivant may have less room than one that was there as the insulator grew. In HSE06 the passivant isn't only a cap, as it also bonds to other atoms: in charge +1 and 0, Si99; in charge −1, Hf146 and Hf182. Such a charge's energies aren't those of one bond. Bare: In r²SCAN charge +1 lies 0.39 eV lower, by its relaxation alone, once the defect has moved to a site nearby, which isn't counted here. With the passivant: In HSE06's charge 0 every held start rebonded, so that the defect left the site at which it was made, or spread into the glass. A level to a charge that stayed includes that rearrangement, which needn't be undone when the carrier returns. With the passivant: In r²SCAN charge +1 lies 0.55 eV lower, by its relaxation alone, once the defect has moved to a site nearby, which isn't counted here. With the passivant: In r²SCAN charge −1 lies 0.63 eV lower, by its relaxation alone, once the defect has moved to a site nearby, which isn't counted here. With the passivant: In HSE06 these atoms have left their sites in the clean stack, by up to 1.8 Å: in charge +1, O110. The energies and levels of such a charge include that rearrangement.", "HSE06": 1.22, "HISS": 1.57, "TASK": 1.04, "r²SCAN": 0.98}], "agreement": {"margin": 0.05, "HISS against HSE06": {"on_each_member's_sign": {"agree": 2, "disagree": 0}, "on_each_pair's_order": {"agree": 1, "disagree": 0}, "mean_difference": 0.31, "mean_absolute_difference_as_percent_of_the_mean_size": 30.0, "mean_absolute_difference_in_changes_between_members_as_percent_of_their_mean_size": 21.6}, "TASK against HSE06": {"on_each_member's_sign": {"agree": 2, "disagree": 0}, "on_each_pair's_order": {"agree": 1, "disagree": 0}, "mean_difference": -0.15, "mean_absolute_difference_as_percent_of_the_mean_size": 14.5, "mean_absolute_difference_in_changes_between_members_as_percent_of_their_mean_size": 16.2}, "r²SCAN against HSE06": {"on_each_member's_sign": {"agree": 2, "disagree": 0}, "on_each_pair's_order": {"agree": 1, "disagree": 0}, "mean_difference": -0.265, "mean_absolute_difference_as_percent_of_the_mean_size": 25.6, "mean_absolute_difference_in_changes_between_members_as_percent_of_their_mean_size": 13.5}}}, {"quantity": "the level −1/−2 with the passivant, in eV over the valence edge of Si", "methods_and_checks": ["Plane-wave PAW DFT, with waves that fade out about a cutoff of 510 eV and end at 561, the one k-point (¼, ¼, ¼) and 0.01 eV of Gaussian smearing. The meta-GGA r²SCAN and the screened hybrid HSE06 each relaxed all the atoms, at a fixed lattice. The learned potential PET-MAD proposed the forms. Each defect is in its lowest held charge, and a group such as OH is whole unless a note says otherwise. A layer's band edges are calculated apart, in the same functional on a k-mesh, and lined up by the potential at its inner atoms. They are the bulk material's, and lack a thin layer's confinement, though a monolayer's are those of the lone sheet. A crystal's have r²SCAN's shift from spin–orbit coupling, which nothing else has, and a glass's lie in the tails of its bands. Against 10 measured activation energies of H₂'s reaction with dangling bonds and of the H's loss, with zero-point terms, HSE06 was 0.35 eV off on average (16% of their size). That missed our marks, but beat predicting no change between like cases. The others' mean misses were: HISS 0.36 eV (17%), r²SCAN 0.39 eV (18%). At the Si and Ge of a channel, its barriers counted from H₂ in the gas were on average 0.33 eV too low (21%), and its energies to free an H atom 0.48 eV too high (18%). Some of the measured barriers count from H₂ dissolved in the oxide, which could move that first error by 0.1 eV (6%) either way. Those are all in Si, SiGe, SiC or SiO₂, and no other material's, passivant's or step's energy was checked. r²SCAN's anharmonic X–H stretches were on average 2.6% from 12 measured ones, some of them on free surfaces. That failed our check, as it did no better between like cases than predicting no change. Against 10 measured levels of dangling bonds at Si and SiC under SiO₂, HSE06 was 0.58 eV off on average (28% of the gap). That failed our check, as it did no better between like cases than predicting no change. On Si its +1/0 levels were on average 0.31 eV too low (28%), and its 0/−1 levels 0.13 eV too high (12%). On SiC those of a C adatom over a second-layer C, which may not be the measured centre, were 2.01 eV too high (62%). Against 46 measured levels of main-group defects in bulk crystals, placed in the middle of such stacks' channels, HSE06 gave a value for 43, and was 0.13 eV off on average (7% of the gap). That missed our marks, but beat predicting no change between like cases. Against 24 measured levels of transition metals placed likewise, HSE06 was 0.18 eV off on average (13% of the gap). That passed our check. Against 9 measured levels in insulators, which are less surely assigned, HSE06 gave a value for 7, and was 0.54 eV off on average (8% of the insulator's calculated gap), mostly too low. That missed our marks, but beat predicting no change between like cases. Against 36 measured valence offsets at insulators, HSE06 was 0.73 eV off on average (36% of their size), mostly too low. That missed our marks, but beat predicting no change between like cases. HSE06's isotropic hyperfine couplings were a median of 22% from 9 measured ones. That missed our marks, but beat predicting no change between like cases. For HfO₂ on Si(001), the HSE06 barrier for holes from Si into amorphous HfO₂, as a mean over its interfaces, is 0.20 eV (8%) under the median of 6 laboratories' measurements, which span 0.6 eV. For HfO₂ on Si(001), the HSE06 barrier for electrons from the valence edge of Si into amorphous HfO₂, as a mean over its interfaces, is 0.07 eV (2%) under one laboratory's measurement. "], "members": [{"member": "B in place of the Si", "note": "Bare: In r²SCAN charge +1 lies 0.39 eV lower, by its relaxation alone, once the defect has moved to a site nearby, which isn't counted here.", "HSE06": 1.61, "HISS": 2.04, "TASK": 1.55, "r²SCAN": 1.28}, {"member": "N in place of the Si", "note": "Bare: In r²SCAN charge +1 lies 0.39 eV lower, by its relaxation alone, once the defect has moved to a site nearby, which isn't counted here.", "HSE06": 1.83}], "agreement": {"margin": 0.05}}, {"quantity": "the binding energy against the free atoms or radicals, in eV, with the Fermi level at mid-gap in Si", "methods_and_checks": ["Plane-wave PAW DFT, with waves that fade out about a cutoff of 510 eV and end at 561, the one k-point (¼, ¼, ¼) and 0.01 eV of Gaussian smearing. The meta-GGA r²SCAN and the screened hybrid HSE06 each relaxed all the atoms, at a fixed lattice. The learned potential PET-MAD proposed the forms. Each defect is in its lowest held charge, and a group such as OH is whole unless a note says otherwise. A layer's band edges are calculated apart, in the same functional on a k-mesh, and lined up by the potential at its inner atoms. They are the bulk material's, and lack a thin layer's confinement, though a monolayer's are those of the lone sheet. A crystal's have r²SCAN's shift from spin–orbit coupling, which nothing else has, and a glass's lie in the tails of its bands. Against 10 measured activation energies of H₂'s reaction with dangling bonds and of the H's loss, with zero-point terms, HSE06 was 0.35 eV off on average (16% of their size). That missed our marks, but beat predicting no change between like cases. The others' mean misses were: HISS 0.36 eV (17%), r²SCAN 0.39 eV (18%). At the Si and Ge of a channel, its barriers counted from H₂ in the gas were on average 0.33 eV too low (21%), and its energies to free an H atom 0.48 eV too high (18%). Some of the measured barriers count from H₂ dissolved in the oxide, which could move that first error by 0.1 eV (6%) either way. Those are all in Si, SiGe, SiC or SiO₂, and no other material's, passivant's or step's energy was checked. r²SCAN's anharmonic X–H stretches were on average 2.6% from 12 measured ones, some of them on free surfaces. That failed our check, as it did no better between like cases than predicting no change. Against 10 measured levels of dangling bonds at Si and SiC under SiO₂, HSE06 was 0.58 eV off on average (28% of the gap). That failed our check, as it did no better between like cases than predicting no change. On Si its +1/0 levels were on average 0.31 eV too low (28%), and its 0/−1 levels 0.13 eV too high (12%). On SiC those of a C adatom over a second-layer C, which may not be the measured centre, were 2.01 eV too high (62%). Against 46 measured levels of main-group defects in bulk crystals, placed in the middle of such stacks' channels, HSE06 gave a value for 43, and was 0.13 eV off on average (7% of the gap). That missed our marks, but beat predicting no change between like cases. Against 24 measured levels of transition metals placed likewise, HSE06 was 0.18 eV off on average (13% of the gap). That passed our check. Against 9 measured levels in insulators, which are less surely assigned, HSE06 gave a value for 7, and was 0.54 eV off on average (8% of the insulator's calculated gap), mostly too low. That missed our marks, but beat predicting no change between like cases. Against 36 measured valence offsets at insulators, HSE06 was 0.73 eV off on average (36% of their size), mostly too low. That missed our marks, but beat predicting no change between like cases. HSE06's isotropic hyperfine couplings were a median of 22% from 9 measured ones. That missed our marks, but beat predicting no change between like cases. For HfO₂ on Si(001), the HSE06 barrier for holes from Si into amorphous HfO₂, as a mean over its interfaces, is 0.20 eV (8%) under the median of 6 laboratories' measurements, which span 0.6 eV. For HfO₂ on Si(001), the HSE06 barrier for electrons from the valence edge of Si into amorphous HfO₂, as a mean over its interfaces, is 0.07 eV (2%) under one laboratory's measurement. "], "members": [{"member": "Br", "note": "The stack was built round an H atom at this site, so a larger passivant may have less room than one that was there as the insulator grew. Bare: In r²SCAN charge +1 lies 0.39 eV lower, by its relaxation alone, once the defect has moved to a site nearby, which isn't counted here.", "HSE06": 2.18, "HISS": 2.23, "r²SCAN": 2.35}, {"member": "CH₃", "note": "The stack was built round an H atom at this site, so a larger passivant may have less room than one that was there as the insulator grew. Bare: In r²SCAN charge +1 lies 0.39 eV lower, by its relaxation alone, once the defect has moved to a site nearby, which isn't counted here.", "HSE06": 2.04, "HISS": 2.08, "r²SCAN": 2.04}, {"member": "Cl", "note": "The stack was built round an H atom at this site, so a larger passivant may have less room than one that was there as the insulator grew. Bare: In r²SCAN charge +1 lies 0.39 eV lower, by its relaxation alone, once the defect has moved to a site nearby, which isn't counted here.", "HSE06": 3.04, "HISS": 3.08, "r²SCAN": 3.18}, {"member": "F", "note": "The stack was built round an H atom at this site, so a larger passivant may have less room than one that was there as the insulator grew. Bare: In r²SCAN charge +1 lies 0.39 eV lower, by its relaxation alone, once the defect has moved to a site nearby, which isn't counted here.", "HSE06": 5.33, "HISS": 5.44, "r²SCAN": 5.46}, {"member": "H", "note": "Bare: In r²SCAN charge +1 lies 0.39 eV lower, by its relaxation alone, once the defect has moved to a site nearby, which isn't counted here.", "HSE06": 3.29, "HISS": 3.36, "r²SCAN": 3.3}, {"member": "NH₂", "note": "The stack was built round an H atom at this site, so a larger passivant may have less room than one that was there as the insulator grew. In HSE06 the passivant isn't only a cap, as it also bonds to other atoms: in charge 0, Hf224. Such a charge's energies aren't those of one bond. Bare: In r²SCAN charge +1 lies 0.39 eV lower, by its relaxation alone, once the defect has moved to a site nearby, which isn't counted here.", "HSE06": 3.18, "HISS": 3.27, "r²SCAN": 3.23}, {"member": "O", "note": "At mid-gap HSE06 has the charge 0 when bare, and −1 with the passivant. The stack was built round an H atom at this site, so a larger passivant may have less room than one that was there as the insulator grew. In HSE06 the passivant isn't only a cap, as it also bonds to other atoms: in charge −1, Hf224. Such a charge's energies aren't those of one bond. Bare: In r²SCAN charge +1 lies 0.39 eV lower, by its relaxation alone, once the defect has moved to a site nearby, which isn't counted here.", "HSE06": 6.0, "HISS": 5.96, "r²SCAN": 6.36}, {"member": "OH", "note": "The stack was built round an H atom at this site, so a larger passivant may have less room than one that was there as the insulator grew. Bare: In r²SCAN charge +1 lies 0.39 eV lower, by its relaxation alone, once the defect has moved to a site nearby, which isn't counted here.", "HSE06": 4.27, "HISS": 4.37, "r²SCAN": 4.35}, {"member": "S", "note": "The stack was built round an H atom at this site, so a larger passivant may have less room than one that was there as the insulator grew. In HSE06 the passivant isn't only a cap, as it also bonds to other atoms: in charge +1 and 0, Si99; in charge −1, Hf146 and Hf182. Such a charge's energies aren't those of one bond. Bare: In r²SCAN charge +1 lies 0.39 eV lower, by its relaxation alone, once the defect has moved to a site nearby, which isn't counted here. With the passivant: In HSE06's charge 0 every held start rebonded, so that the defect left the site at which it was made, or spread into the glass. A level to a charge that stayed includes that rearrangement, which needn't be undone when the carrier returns. With the passivant: In r²SCAN charge +1 lies 0.55 eV lower, by its relaxation alone, once the defect has moved to a site nearby, which isn't counted here. With the passivant: In r²SCAN charge −1 lies 0.63 eV lower, by its relaxation alone, once the defect has moved to a site nearby, which isn't counted here. With the passivant: In HSE06 these atoms have left their sites in the clean stack, by up to 1.8 Å: in charge +1, O110. The energies and levels of such a charge include that rearrangement.", "HSE06": 3.89, "HISS": 3.94, "r²SCAN": 4.16}, {"member": "SH", "note": "The stack was built round an H atom at this site, so a larger passivant may have less room than one that was there as the insulator grew. Bare: In r²SCAN charge +1 lies 0.39 eV lower, by its relaxation alone, once the defect has moved to a site nearby, which isn't counted here.", "HSE06": 2.13, "HISS": 2.19, "r²SCAN": 2.26}], "agreement": {"margin": 0.05, "all methods": {"on_each_member's_sign": {"agree": 10, "disagree": 0}, "on_each_pair's_order": {"agree": 43, "disagree": 0, "too_close_to_tell": 2}}, "HISS against HSE06": {"on_each_member's_sign": {"agree": 10, "disagree": 0}, "on_each_pair's_order": {"agree": 44, "disagree": 0, "too_close_to_tell": 1}, "mean_difference": 0.057, "mean_absolute_difference_as_percent_of_the_mean_size": 1.8, "mean_absolute_difference_in_changes_between_members_as_percent_of_their_mean_size": 2.9}, "r²SCAN against HSE06": {"on_each_member's_sign": {"agree": 10, "disagree": 0}, "on_each_pair's_order": {"agree": 43, "disagree": 0, "too_close_to_tell": 2}, "mean_difference": 0.134, "mean_absolute_difference_as_percent_of_the_mean_size": 3.8, "mean_absolute_difference_in_changes_between_members_as_percent_of_their_mean_size": 8.2}}}]}